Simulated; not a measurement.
{"formula": "Zr3Zn3Ga", "space_group": "Imm2", "property": "altermagnetism and spin splitting", "method": {"name": "r²SCAN", "program": "dft", "known_error": "Its classing of a given order agreed with a second analysis for all 137 antiferromagnets in our tests, so it is as sure as the calculated order and structure."}, "caution": "The crystal's structure or ground state is in some doubt; see the notes after the results.", "structure": {"cell": {"a": 3.324, "b": 4.172, "c": 18.323}, "sites": [["Zr", "2a", 0, 0, 0], ["Zr", "2a", 0, 0, 0.3981], ["Zr", "2b", 0, 0.5, 0.1998], ["Zn", "2a", 0, 0, 0.5576], ["Zn", "2a", 0, 0, 0.84], ["Zn", "2b", 0, 0.5, 0.7674], ["Ga", "2b", 0, 0.5, 0.6331]], "relaxed_in": "r²SCAN", "starting_structure": "a calculated one from the Alexandria database"}, "values": {"is_altermagnet": false, "largest_spin_moment_within_a_sphere_μB": 0.23}, "ground_state": {"method": "r²SCAN", "program": "dft", "energy_above_hull_meV_per_atom": 73, "magnetic_order": "antiferromagnetic"}, "notes_on_the_results": {"notes": ["In the calculated order, spins are opposed in all of the Zr2–Zr2 pairs at 3.32 Å and in all at 4.17 Å. An element's sites are numbered as they come in the structure. The real crystal's pattern can be another.", "It isn't an altermagnet, since a translation takes one spin's atoms to the other's, which makes the two spins' bands the same at every k-point. None of the orders that were searched is one.", "The remaining notes are on the crystal's structure and ground state.", "Only some starts reach its moments, and DFT often gives such a metal moments that the real one lacks, so this one's may not be real."]}}